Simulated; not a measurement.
{"material": "amorphous Ti₅₂Nb₄₈ oxide", "family": "optical oxide films and glasses", "design": {"base": "Ti", "second": "Nb", "second_percent": 48, "third": null, "third_percent": 0, "fourth": null, "fourth_percent": 0}, "nominal_atomic_percent": {"Nb": 14.81, "O": 69.14, "Ti": 16.05}, "method": "One cell of this glass, which learned potentials quenched from the melt and DFT then relaxed. One cell's values scatter about the glass's. Springs kept the hot anions from pairing. So fast a quench leaves more disorder than a real glass has, and the composition may really crystallise or unmix. VASP then calculated the cells in r²SCAN+rVV10 at one k-point, without spin. A cell counts as relaxed if no force is over 0.15 eV/Å. A learned potential proposes how the ions follow a strain or a field, and directions in which it slides are pinned. That can leave one cell's modulus a fifth too high. The moduli are Voigt's averages, an upper bound. Neighbours are counted within 1.32 times the cation's usual distance to its three nearest anions, and their means are over the cations. The mean bond length averages each kind of bond's median. The formation energy is from the elements' crystals and molecules, whose runs had their own cutoff and k-meshes, with no correction. The electrons' responses are plain r²SCAN's. The spectrum is of independent electrons on a finer mesh, with the empty bands raised by HSE06's shift. Tauc's line is fitted where α is 30,000 to 200,000 per cm, and no gap is given where it ends well below the cells' lowest transitions. The index is at 633 nm, from ε∞ in a finite field, with that spectrum's dispersion.", "check_against_measurements": {"summary": "Against measurements on dense films and bulk glasses of oxides and oxynitrides, this method's mean error, and its root-mean-square error in a change, were: density 1% low and 5% (45 cases); Young's modulus 18% low and 21% (29 cases); index 1% high and 3% (34 cases); dielectric constant κ 3% low and 37% (76 cases); Tauc gap 13% low and 23% (31 cases, and 1 with no value). Over amorphous materials of all sorts, they were 1% high and 2% for 50 bond lengths, and 1% high and 13% for 53 coordination numbers. No formation energy or thermal conductivity was compared.", "properties": {"density": {"bar": "met", "least_change_taken_as_resolved": "12%"}, "Young's modulus": {"bar": "missed, with an error in a change of 21% (23% among films), against a bar of 11% and 64% for predicting no change", "least_change_taken_as_resolved": "26%"}, "refractive index": {"bar": "missed, with an error in a change of 4.1% among films, against a bar of 3.5% and 19% for predicting no change", "least_change_taken_as_resolved": "7%"}, "dielectric constant κ": {"bar": "missed, with an error in a change of 37% (45% among films), against a bar of 15% and 90% for predicting no change", "least_change_taken_as_resolved": "57%"}, "Tauc gap": {"bar": "missed, with an error in a change of 23%, against a bar of 9% and 39% for predicting no change", "least_change_taken_as_resolved": "26%"}, "mean bond length": {"bar": "missed, with an error in a change of 2.7% among films, against a bar of 2% and 22% for predicting no change", "least_change_taken_as_resolved": "4%"}, "mean coordination number": {"bar": "missed, with an error in a change of 13% (15% among films), against a bar of 10% and 69% for predicting no change", "least_change_taken_as_resolved": "17%"}}}, "atoms_in_the_cell": {"Nb": 16, "O": 72, "Ti": 16}, "density_g_per_cm3": 4.489, "youngs_modulus_gpa": 109.192, "mean_coordination": 5.75, "mean_bond_length_angstrom": 1.966, "formation_energy_ev_per_atom": -3.047, "static_dielectric_constant": 30.293, "refractive_index": 2.38, "tauc_gap_ev": 3.981, "bulk_modulus_gpa": 92.857, "shear_modulus_gpa": 41.868, "electronic_dielectric_constant": 5.331, "hse06_gap_between_levels_at_gamma_ev": 4.062, "failures": [], "structure_from_the_learned_potential": {"cubic_cell_side_angstrom": 10.876, "positions_angstrom": {"Nb": [[8.793, 2.56, 1.308], [4.078, 5.019, 3.3], [5.594, 3.226, 0.883], [6.489, 8.684, 6.028], [7.418, 10.346, 2.85], [1.981, 7.128, 0.829], [3.523, 0.096, 0.803], [2.39, 4.035, 7.885], [7.361, 8.762, 0.126], [10.784, 10.311, 0.3], [4.285, 8.377, 9.071], [0.558, 2.711, 10.13], [8.637, 4.294, 6.906], [2.032, 9.433, 5.833], [5.155, 0.571, 7.436], [1.484, 6.485, 4.465]], "O": [[9.789, 3.748, 10.78], [10.106, 1.352, 0.146], [2.55, 8.373, 7.539], [4.904, 7.091, 2.978], [6.767, 10.614, 6.335], [9.316, 0.852, 6.068], [2.544, 3.783, 3.936], [5.789, 4.286, 10.168], [0.295, 5.076, 3.887], [8.761, 0.306, 8.746], [5.957, 0.64, 9.11], [3.565, 10.158, 5.222], [6.627, 2.052, 7.4], [3.989, 9.555, 1.923], [4.993, 9.444, 7.595], [9.65, 6.159, 0.972], [5.94, 9.658, 3.848], [0.405, 10.01, 4.785], [5.25, 4.365, 4.533], [3.244, 6.008, 4.777], [2.455, 3.056, 9.458], [7.139, 0.998, 4.026], [4.762, 1.465, 0.514], [9.167, 9.898, 3.649], [2.85, 0.991, 2.319], [3.435, 7.435, 10.638], [0.657, 2.067, 3.871], [6.908, 10.614, 1.117], [2.402, 8.32, 4.09], [10.419, 7.373, 3.614], [1.756, 0.773, 10.733], [10.733, 6.97, 8.701], [3.848, 3.446, 1.928], [4.144, 3.987, 7.27], [7.536, 3.349, 5.553], [5.149, 6.763, 8.768], [1.041, 8.71, 0.835], [2.322, 6.207, 2.47], [3.376, 0.839, 7.931], [1.037, 5.888, 10.804], [1.134, 10.622, 7.073], [9.164, 6.113, 6.69], [7.156, 7.673, 7.429], [4.99, 7.894, 5.377], [6.666, 4.781, 7.459], [0.73, 7.74, 5.854], [7.41, 2.355, 10.7], [3.232, 9.965, 9.903], [0.318, 9.923, 9.363], [6.817, 6.857, 0.231], [5.684, 9.049, 10.158], [8.021, 8.19, 5.01], [5.011, 1.839, 5.806], [7.344, 8.38, 2.111], [9.44, 3.859, 2.428], [6.957, 2.929, 2.07], [2.493, 5.879, 8.478], [5.494, 5.07, 1.805], [1.213, 3.114, 1.067], [1.699, 2.868, 6.536], [0.335, 4.244, 8.911], [8.719, 3.066, 8.299], [9.184, 9.607, 0.699], [0.432, 1.462, 8.642], [7.864, 5.916, 3.118], [9.053, 1.132, 2.492], [8.419, 8.391, 9.535], [10.056, 3.608, 5.865], [8.455, 5.761, 9.173], [1.309, 5.393, 6.285], [0.516, 10.81, 2.13], [9.626, 9.068, 6.985]], "Ti": [[7.575, 1.393, 5.68], [2.136, 2.629, 2.506], [8.983, 7.533, 7.959], [1.31, 6.851, 7.585], [4.279, 8.742, 3.739], [6.557, 6.634, 2.102], [5.575, 3.508, 6.189], [10.075, 10.86, 7.537], [9.611, 5.712, 2.713], [9.821, 8.575, 4.851], [6.528, 5.587, 9.124], [10.587, 0.425, 3.557], [7.588, 1.661, 9.018], [1.895, 0.18, 8.867], [10.143, 5.488, 10.135], [0.814, 3.526, 5.106]]}}, "structure_relaxed_by_dft": {"cubic_cell_side_angstrom": 10.799, "positions_angstrom": {"Nb": [[8.716, 2.553, 1.297], [4.05, 4.971, 3.27], [5.535, 3.19, 0.858], [6.442, 8.634, 5.964], [7.371, 10.301, 2.808], [2.012, 7.075, 0.841], [3.494, 0.064, 0.792], [2.404, 4.022, 7.864], [7.265, 8.728, 0.089], [10.696, 10.217, 0.311], [4.19, 8.279, 8.924], [0.535, 2.687, 10.075], [8.595, 4.329, 6.957], [2.021, 9.382, 5.752], [5.118, 0.59, 7.349], [1.5, 6.401, 4.445]], "O": [[9.714, 3.736, 10.71], [9.997, 1.34, 0.144], [2.535, 8.323, 7.483], [4.879, 7.015, 2.954], [6.738, 10.557, 6.28], [9.288, 0.853, 5.957], [2.525, 3.759, 3.948], [5.724, 4.257, 10.048], [0.27, 5.022, 3.898], [8.673, 0.268, 8.664], [5.898, 0.644, 9.039], [3.545, 10.132, 5.142], [6.583, 2.055, 7.335], [3.97, 9.427, 1.903], [4.939, 9.39, 7.5], [9.573, 6.13, 0.965], [5.943, 9.548, 3.866], [0.412, 9.931, 4.729], [5.265, 4.354, 4.477], [3.249, 5.972, 4.799], [2.442, 3.048, 9.443], [7.043, 1.011, 3.974], [4.7, 1.446, 0.476], [9.079, 9.813, 3.648], [2.855, 0.95, 2.314], [3.464, 7.364, 10.579], [0.647, 2.045, 3.881], [6.787, 10.567, 1.09], [2.392, 8.254, 4.047], [10.359, 7.316, 3.556], [1.729, 0.758, 10.655], [10.671, 6.95, 8.689], [3.814, 3.386, 1.94], [4.157, 3.973, 7.273], [7.526, 3.357, 5.541], [5.086, 6.698, 8.627], [1.05, 8.647, 0.827], [2.315, 6.119, 2.478], [3.34, 0.857, 7.874], [1.069, 5.834, 10.746], [1.134, 10.554, 7.01], [9.193, 6.117, 6.609], [7.104, 7.635, 7.398], [4.932, 7.826, 5.365], [6.643, 4.774, 7.393], [0.74, 7.678, 5.808], [7.327, 2.356, 10.642], [3.169, 9.858, 9.811], [0.281, 9.839, 9.289], [6.752, 6.768, 0.145], [5.623, 8.97, 10.021], [7.975, 8.058, 4.978], [4.977, 1.855, 5.742], [7.24, 8.314, 2.047], [9.383, 3.824, 2.432], [6.873, 2.93, 2.084], [2.512, 5.885, 8.447], [5.401, 5.038, 1.72], [1.179, 3.069, 1.1], [1.728, 2.817, 6.54], [0.325, 4.24, 8.832], [8.677, 3.02, 8.295], [9.07, 9.577, 0.764], [0.398, 1.456, 8.573], [7.781, 5.86, 3.09], [8.962, 1.119, 2.489], [8.409, 8.317, 9.497], [9.987, 3.571, 5.909], [8.434, 5.669, 9.015], [1.303, 5.323, 6.276], [0.512, 10.764, 2.118], [9.569, 9.025, 6.911]], "Ti": [[7.546, 1.423, 5.614], [2.108, 2.579, 2.532], [8.918, 7.52, 7.883], [1.284, 6.792, 7.544], [4.263, 8.672, 3.701], [6.499, 6.566, 2.036], [5.568, 3.527, 6.144], [10.016, 0.03, 7.474], [9.539, 5.676, 2.709], [9.75, 8.477, 4.822], [6.483, 5.59, 9.096], [10.482, 0.431, 3.547], [7.535, 1.65, 8.954], [1.888, 0.154, 8.792], [10.1, 5.483, 10.055], [0.8, 3.482, 5.142]]}}, "run_times": ["melt and quench on the learned potential PET-MAD-S 1.6 (with VASP's single points, to correct its pressure), 6 runs (97 to 104 atoms): 4,145 to 9,961 s each on 4 vCPUs (AMD EPYC, Intel Xeon).", "r²SCAN+rVV10 relaxation in VASP, 6 runs (97 to 104 atoms): 316 to 1,479 s each on 16 vCPUs (AMD EPYC, Intel Xeon).", "r²SCAN response to a field in VASP, 4 runs (97 to 104 atoms): 2,113 to 3,486 s each on 16 vCPUs (AMD EPYC).", "r²SCAN+rVV10 force constants in VASP, 4 runs (97 to 104 atoms): 808 to 1,146 s each on 16 vCPUs (AMD EPYC, Intel Xeon).", "r²SCAN+rVV10 elastic constants in VASP, 6 runs (97 to 104 atoms): 879 to 1,743 s each on 16 vCPUs (AMD EPYC, Intel Xeon).", "HSE06 levels in VASP, 4 runs (97 to 104 atoms): 226 to 366 s each on 16 vCPUs (AMD EPYC).", "r²SCAN optical spectrum in VASP, 4 runs (97 to 104 atoms): 661 to 933 s each on 16 vCPUs (AMD EPYC)."]}